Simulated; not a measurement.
{"material": "amorphous SiO₂/largely crystalline HfO₂ with an oxide layer of 50% Al and 50% Ti, at 3.6×10¹⁴ cations/cm²", "family": "thinner and thicker dipole layers between amorphous silica and largely crystalline hafnia", "design": {"dopant": "Al", "codopant": "Ti", "share": 50, "cations": 4}, "added_cations_1e14_per_cm2": {"Al": 1.81, "Ti": 1.81}, "method": "Learned potentials made this structure. NEP89 quenched the two films, and PET-MAD relaxed them, and then, with every mass set to 25 u, melted the middle of the stack at 5000 K, held it at 3200 K for 4.5 ps, cooled it to 1400 K in 9 ps and then to 100 K, and relaxed it. r²SCAN at 500 eV (PAW, Γ point, dipole correction) then relaxed it for up to 12 steps, towards 0.12 eV/Å. Atoms tagged 0 stayed where the potentials put them, and those tagged 2 moved as one body. The undoped stacks' and crystalline oxides' values were calculated beforehand in the DFT code, with the same PAW files. A threshold shift is the vacuum step of a blank, which is the same stack with a layer of HfO₂, less this stack's. The blank's layer has as many cations as this one. What HSE06 adds to the blank is taken from a blank with eight. No cell was tested for whether bonds still join the silica to the hafnia.", "check_against_measurements": "At this dose the method failed its check. With La, Al and Y, mean shifts from the blank were 0.165 V off, where predicting no shift gives 0.166, though the three came out in the measured order. From the stack with no layer, which wasn't the check's zero, they were 0.05 V off. The measured values were interpolated or scaled from other doses, and the other elements and quantities are unchecked at this one. Measured with Al alone, in other stacks: +40 mV for each 10¹⁴/cm² (Suarez-Segovia et al., IEEE Electron Device Letters), and +0.12 V for 0.56 nm of its oxide (Zheng et al., IEEE Transactions on Electron Devices, 2022). Measured with Ti alone, in other stacks: about +0.25 V for 1 nm of its oxide (Maeng et al., Applied Physics Letters 96, 082905, 2010).", "limits": "There is no silicon channel, gate metal or fixed charge, and the layer was put at the interface by hand. The potentials have no explicit long-range electrostatics. PET-MAD's energies favour large dipoles more than r²SCAN's do, so it probably exaggerates differences between layers. The slab's free faces can set its gap. The melt's height is fixed by an assumed volume for each oxide, which the added thickness mostly repeats.", "note": "This is one small glass. Its step scatters from glass to glass by 0.6 to 1.2 V, depending on the layer, so only the mean of many is a prediction. A state's shares are as the DFT code divides it among the atoms, and another division would give other shares.", "zero_of_the_shifts": "The blank only adds HfO₂ to HfO₂, which should shift nothing, yet its vacuum step lies 0.21 ± 0.05 V from that of the stack with no layer, for an unknown cause. So the zero of these shifts is unsure by about that much, and those from the blank were mostly more negative than the measured ones.", "threshold_shift_of_all_cells_V": {"mean": 0.027, "standard_error": 0.071, "cells": 127, "mean_from_the_stack_with_no_layer": 0.244}, "r2SCAN": {"vacuum_step_hafnia_less_silica_eV": -1.413, "slab_gap_eV": 3.292, "highest_filled_state_shares": {"Si": 0.0, "O": 0.95, "Hf": 0.05, "Al": 0.0, "Ti": 0.0}, "lowest_empty_state_shares": {"Si": 0.0, "O": 0.37, "Hf": 0.62, "Al": 0.0, "Ti": 0.01}, "threshold_shift_V": -0.756, "largest_force_left_eV_per_angstrom": 0.058, "dopants": {"Al": {"effective_coordination_number": 4.73, "oxygen_bond_angstrom": 1.845, "share_of_its_oxygens_on_Si": 0.33, "share_of_its_oxygens_on_Hf": 0.78}, "Ti": {"effective_coordination_number": 4.12, "oxygen_bond_angstrom": 1.863, "share_of_its_oxygens_on_Si": 0.33, "share_of_its_oxygens_on_Hf": 0.67}}, "Si_O_Si_bridges": 43, "oxygens_on_one_Si": 10, "O_O_bonds": 0}, "structure_from_the_learned_potentials": {"cell_angstrom": [10.5, 10.5, 28.0], "elements": "Si Si O O Si O Si O Si Si O O O O O O Si O O Si O O Si O O O O O Si O O O O Si O O Si Si O O Si O Si Si O O Si Si O O O O O O Si O O O O O O O Si O O Si O Si Si O O Si O O O O O O Hf O Hf O O O Hf O O O O O O O Hf O O Hf O O O Hf O Hf Hf Hf Hf O Hf O Hf Hf O Hf O O O O O Hf O O Hf Hf O O Hf Hf O O O O O O O O O Hf Hf O O O Hf O Hf Hf O O Al O O Al O Ti O Ti O", "tags": "01010000111000011101111001001111111001100001110001010110001110011110111022211112211121111122122211112122122121122121211221212111121112221121111211111111111", "positions_angstrom": [[4.026, 0.804, 6.23], [8.342, 4.323, 13.227], [7.85, 9.579, 5.384], [7.523, 6.761, 10.145], [6.425, 9.243, 6.142], [7.815, 1.216, 8.598], [9.622, 6.257, 6.059], [5.628, 2.714, 8.878], [4.516, 8.11, 10.765], [2.809, 2.696, 10.754], [1.476, 6.024, 11.932], [0.784, 2.546, 5.539], [5.471, 4.987, 5.591], [0.204, 5.222, 5.359], [9.85, 6.064, 7.678], [5.153, 7.668, 9.307], [6.943, 2.101, 9.697], [1.429, 10.341, 9.867], [6.724, 6.075, 7.651], [6.276, 6.497, 9.127], [10.269, 4.372, 9.713], [3.646, 3.987, 10.3], [9.574, 3.319, 10.703], [9.876, 7.841, 5.712], [8.093, 5.905, 5.55], [4.703, 9.657, 11.155], [2.8, 4.302, 5.479], [1.184, 4.244, 7.552], [7.072, 6.749, 11.722], [6.452, 1.28, 11.024], [0.01, 7.72, 10.631], [2.38, 2.031, 9.326], [7.827, 2.857, 13.727], [4.746, 4.047, 9.151], [5.701, 5.156, 9.776], [3.598, 0.368, 7.764], [8.024, 10.09, 8.508], [1.51, 6.98, 10.686], [5.53, 7.276, 11.819], [4.524, 2.376, 6.074], [1.084, 0.961, 5.842], [5.212, 10.276, 5.758], [9.383, 9.387, 5.954], [9.267, 8.665, 11.02], [9.571, 4.006, 12.208], [3.815, 1.673, 11.522], [1.238, 4.073, 5.94], [2.177, 0.593, 8.552], [4.113, 4.438, 7.731], [6.775, 9.12, 16.012], [6.049, 7.687, 5.743], [1.547, 6.262, 9.223], [2.629, 0.649, 5.362], [8.301, 9.322, 9.896], [8.527, 1.554, 14.43], [6.734, 9.429, 7.744], [9.28, 9.691, 7.559], [1.032, 0.646, 7.43], [8.01, 3.203, 10.234], [1.682, 3.269, 11.729], [2.917, 7.819, 10.763], [10.432, 10.447, 5.261], [4.257, 4.004, 6.174], [10.198, 1.81, 10.656], [7.319, 5.305, 12.404], [0.543, 0.494, 11.125], [9.957, 9.938, 11.718], [0.467, 5.274, 8.572], [1.155, 1.104, 14.024], [8.19, 7.975, 12.178], [1.432, 0.78, 12.454], [6.55, 6.152, 6.057], [5.469, 9.802, 21.927], [7.934, 8.383, 20.584], [2.919, 9.926, 22.04], [10.13, 1.681, 14.218], [2.09, 2.28, 14.694], [0.493, 1.288, 16.881], [1.445, 3.04, 16.601], [10.442, 9.954, 22.083], [9.77, 1.379, 21.73], [2.486, 10.129, 18.14], [0.18, 8.387, 19.954], [8.609, 5.159, 14.628], [9.537, 4.717, 21.597], [9.571, 7.982, 14.713], [1.411, 10.209, 14.804], [7.39, 4.739, 17.388], [3.412, 4.439, 13.693], [0.3, 4.64, 19.913], [3.03, 6.584, 21.968], [7.958, 4.531, 20.413], [1.457, 9.344, 16.526], [0.534, 3.042, 21.877], [8.403, 6.409, 22.058], [6.69, 9.988, 20.357], [7.986, 0.187, 13.776], [5.524, 4.053, 15.184], [5.379, 5.154, 19.994], [10.248, 6.269, 15.464], [5.498, 1.327, 20.121], [5.505, 8.424, 17.569], [4.173, 8.266, 21.478], [1.863, 3.038, 20.351], [5.434, 0.338, 15.544], [2.686, 8.293, 20.064], [1.575, 9.989, 20.434], [3.595, 7.252, 13.877], [4.225, 1.079, 21.731], [9.187, 1.0, 17.681], [10.175, 9.344, 17.354], [9.596, 8.058, 21.635], [0.343, 6.469, 21.939], [5.415, 10.474, 17.757], [2.764, 4.831, 20.124], [8.072, 1.381, 16.007], [5.751, 1.77, 22.739], [3.814, 1.114, 18.301], [4.132, 9.262, 15.877], [8.621, 2.989, 22.439], [6.899, 6.358, 20.541], [9.105, 4.728, 18.348], [8.009, 0.899, 21.009], [0.244, 1.085, 20.038], [4.293, 4.966, 21.632], [6.605, 5.447, 15.773], [5.22, 8.584, 19.681], [4.917, 6.796, 16.266], [6.979, 7.366, 18.319], [3.45, 3.043, 21.802], [9.02, 2.708, 18.556], [9.303, 6.647, 17.147], [1.591, 7.284, 16.125], [5.522, 6.795, 21.915], [2.703, 1.175, 20.21], [1.657, 6.493, 20.37], [2.965, 5.847, 15.202], [8.025, 10.061, 18.644], [5.982, 4.322, 22.419], [2.39, 2.703, 18.345], [7.87, 8.761, 14.264], [1.143, 5.214, 14.414], [8.912, 8.128, 18.474], [6.811, 2.836, 21.499], [4.139, 1.725, 16.411], [6.631, 7.108, 14.325], [1.864, 4.61, 12.822], [0.074, 4.454, 16.856], [3.104, 4.165, 16.223], [4.021, 3.065, 14.827], [9.099, 6.455, 19.62], [5.128, 0.66, 12.142], [4.9, 1.586, 13.987], [4.959, 8.071, 14.541], [5.573, 9.645, 13.715]]}, "structure_after_r2SCAN": {"cell_angstrom": [10.5, 10.5, 28.0], "elements": "Si Si O O Si O Si O Si Si O O O O O O Si O O Si O O Si O O O O O Si O O O O Si O O Si Si O O Si O Si Si O O Si Si O O O O O O Si O O O O O O O Si O O Si O Si Si O O Si O O O O O O Hf O Hf O O O Hf O O O O O O O Hf O O Hf O O O Hf O Hf Hf Hf Hf O Hf O Hf Hf O Hf O O O O O Hf O O Hf Hf O O Hf Hf O O O O O O O O O Hf Hf O O O Hf O Hf Hf O O Al O O Al O Ti O Ti O", "tags": "01010000111000011101111001001111111001100001110001010110001110011110111022211112211121111122122211112122122121122121211221212111121112221121111211111111111", "positions_angstrom": [[4.026, 0.804, 6.23], [8.373, 4.346, 13.135], [7.85, 9.579, 5.384], [7.508, 6.775, 10.147], [6.425, 9.243, 6.142], [7.815, 1.216, 8.598], [9.622, 6.257, 6.059], [5.628, 2.714, 8.878], [4.523, 8.148, 10.701], [2.818, 2.704, 10.738], [1.49, 6.05, 11.903], [0.784, 2.546, 5.539], [5.471, 4.987, 5.591], [0.204, 5.222, 5.359], [9.85, 6.064, 7.678], [5.154, 7.657, 9.27], [6.961, 2.124, 9.662], [1.416, 10.289, 9.804], [6.724, 6.075, 7.651], [6.28, 6.486, 9.125], [10.291, 4.367, 9.697], [3.611, 4.012, 10.26], [9.577, 3.308, 10.649], [9.876, 7.841, 5.712], [8.093, 5.905, 5.55], [4.701, 9.702, 11.038], [2.8, 4.302, 5.479], [1.184, 4.244, 7.552], [7.082, 6.781, 11.734], [6.538, 1.279, 10.99], [0.037, 7.726, 10.569], [2.353, 2.015, 9.341], [7.906, 2.886, 13.675], [4.747, 4.049, 9.146], [5.699, 5.153, 9.783], [3.598, 0.368, 7.764], [8.024, 10.09, 8.508], [1.535, 6.996, 10.645], [5.541, 7.363, 11.813], [4.524, 2.376, 6.074], [1.084, 0.961, 5.842], [5.212, 10.276, 5.758], [9.383, 9.387, 5.954], [9.303, 8.665, 10.969], [9.596, 4.014, 12.133], [3.881, 1.731, 11.476], [1.238, 4.073, 5.94], [2.177, 0.593, 8.552], [4.113, 4.438, 7.731], [6.972, 9.124, 15.869], [6.049, 7.687, 5.743], [1.567, 6.26, 9.196], [2.629, 0.649, 5.362], [8.303, 9.325, 9.89], [8.656, 1.608, 14.35], [6.734, 9.429, 7.744], [9.28, 9.691, 7.559], [1.032, 0.646, 7.43], [8.017, 3.242, 10.171], [1.691, 3.275, 11.713], [2.934, 7.838, 10.725], [10.432, 10.447, 5.261], [4.257, 4.004, 6.174], [10.185, 1.794, 10.592], [7.31, 5.296, 12.336], [0.55, 0.482, 11.037], [9.989, 9.931, 11.687], [0.467, 5.274, 8.572], [1.274, 1.141, 13.854], [8.257, 7.971, 12.124], [1.52, 0.787, 12.29], [6.55, 6.152, 6.057], [5.481, 9.822, 21.624], [7.947, 8.403, 20.281], [2.931, 9.946, 21.737], [10.25, 1.726, 14.06], [2.242, 2.294, 14.497], [0.604, 1.375, 16.656], [1.527, 3.134, 16.318], [10.454, 9.973, 21.78], [9.783, 1.399, 21.427], [2.622, 10.157, 17.838], [0.209, 8.41, 19.666], [8.708, 5.227, 14.483], [9.55, 4.736, 21.294], [9.778, 8.04, 14.534], [1.53, 10.233, 14.605], [7.429, 4.692, 17.205], [3.552, 4.501, 13.535], [0.334, 4.667, 19.643], [3.042, 6.603, 21.665], [7.971, 4.551, 20.11], [1.547, 9.351, 16.308], [0.546, 3.062, 21.574], [8.416, 6.428, 21.755], [6.702, 10.007, 20.054], [8.057, 0.244, 13.736], [5.67, 4.191, 14.962], [5.395, 5.148, 19.693], [10.393, 6.297, 15.29], [5.511, 1.347, 19.818], [5.545, 8.452, 17.297], [4.186, 8.285, 21.175], [1.876, 3.058, 20.048], [5.692, 0.398, 15.353], [2.699, 8.312, 19.761], [1.587, 10.009, 20.131], [3.598, 7.34, 13.706], [4.238, 1.099, 21.428], [9.382, 1.035, 17.596], [10.286, 9.387, 17.159], [9.608, 8.078, 21.332], [0.356, 6.488, 21.636], [5.524, 10.484, 17.553], [2.776, 4.85, 19.82], [8.229, 1.445, 15.925], [5.764, 1.789, 22.436], [3.931, 1.184, 18.035], [4.343, 9.312, 15.621], [8.633, 3.008, 22.136], [6.912, 6.377, 20.237], [9.155, 4.756, 18.111], [8.022, 0.918, 20.706], [0.21, 1.045, 19.68], [4.305, 4.986, 21.329], [6.746, 5.541, 15.627], [5.245, 8.576, 19.401], [4.979, 6.823, 16.003], [7.003, 7.344, 18.05], [3.462, 3.063, 21.498], [9.112, 2.756, 18.419], [9.263, 6.679, 16.858], [1.716, 7.279, 15.996], [5.534, 6.815, 21.612], [2.716, 1.194, 19.906], [1.669, 6.513, 20.067], [3.157, 5.882, 15.062], [8.099, 10.084, 18.398], [5.994, 4.342, 22.116], [2.462, 2.736, 18.06], [8.053, 8.799, 14.144], [1.274, 5.122, 14.36], [8.939, 8.165, 18.194], [6.823, 2.856, 21.196], [4.394, 1.81, 16.195], [6.757, 7.184, 14.113], [1.964, 4.632, 12.741], [0.16, 4.54, 16.687], [3.264, 4.18, 16.06], [4.207, 3.115, 14.674], [9.162, 6.497, 19.358], [5.193, 0.684, 12.051], [5.086, 1.649, 13.833], [5.047, 8.121, 14.224], [5.722, 9.722, 13.513]]}, "run_times": ["melt and quench of 2 cells with the learned potential PET-MAD, 64 runs (155 atoms): 1,878 to 4,129 s each on 4 vCPUs (AMD EPYC, Intel Xeon).", "r²SCAN relaxation, 128 runs (155 atoms): 105 to 705 s each on 16 vCPUs (AMD EPYC, Intel Xeon).", "HSE06 single point, 4 runs (155 atoms): 358 to 824 s each on 16 vCPUs (AMD EPYC, Intel Xeon)."]}